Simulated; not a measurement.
{"formula": "BaAc2BeS5", "space_group": "I4/mcm", "property": "relaxed structure and formation energy", "method": {"name": "r²SCAN", "program": "dft", "known_error": "On compounds other than oxides and halides in our tests, it missed measured formation enthalpies by 0.06 eV per atom and volumes by 1.6% on average."}, "notes": ["A learned potential took the relaxation's first steps, and DFT finished it. No distortion of lower symmetry was looked for, except any that an order of spins or orbitals brings, so the crystal may be unstable against one.", "The values with spin–orbit coupling rest on a further run, with no atom moved. All the others leave it out.", "The hull is built from a list of measured and predicted phases of these elements, in the same method. Most of those were relaxed by a learned potential and then loosely by DFT, which in a few left the potential's cell as it was.", "A label such as S1 counts that element's sites, in the structure's order.", "The formation energy is relative to bcc Ba, hcp Be, fcc Ac and orthorhombic S₈.", "Our list of phases has no other structure of this formula, so none was compared.", "Actinium has no stable isotope, so this crystal is radioactive.", "The gap in r²SCAN is typically 20 to 30% too narrow, by our tests."], "values": {"formation_energy_eV_per_atom": -2.255, "energy_above_hull_meV_per_atom": 0, "cohesive_energy_eV_per_atom": 5.33, "band_gap_eV": 2.68, "gap_is_direct": false, "least_direct_gap_eV": 2.72, "density_g_per_cm3": 5.7, "volume_Å3_per_atom": 24.63, "magnetic_order": "none", "formation_energy_with_spin_orbit_eV_per_atom": -2.251, "band_gap_with_spin_orbit_eV": 2.58, "least_direct_gap_with_spin_orbit_eV": 2.67, "dimensions_of_bonding": 3, "is_polar": false, "nearest_neighbours_Å": {"Be–S": 2.13, "Ac–S": 2.96, "Ba–S": 3.29}, "neighbours": {"Ba": "10 S (2 at 3.29 and 8 at 3.45 Å)", "Be": "4 S at 2.13 Å [BeS₄ tetrahedron, angles 100 to 114°]", "Ac": "8 S (2 at 2.96, 2 at 3.06 and 4 at 3.17 Å), 2 Be at 3.81 Å and 1 Ac at 3.84 Å", "S1": "4 Ac at 3.06 Å and 2 Ba at 3.29 Å", "S2": "1 Be at 2.13 Å, 3 Ac (1 at 2.96 and 2 at 3.17 Å) and 2 Ba at 3.45 Å"}, "lowest_mixture_of_other_formulas": [{"formula": "BaAc2S4", "space_group": "I-42d", "share_of_atoms": 0.778, "formation_energy_eV_per_atom": -2.529, "structure_is_by_analogy": true}, {"formula": "BeS", "space_group": "F-43m", "share_of_atoms": 0.222, "formation_energy_eV_per_atom": -1.222, "structure_is_from": "the Materials Project"}], "energy_above_that_mixture_meV_per_atom": -16}, "structure": {"cell": {"a": 8.211, "c": 13.153}, "sites": [["Ba", "4a", 0, 0, 0.25], ["Be", "4b", 0, 0.5, 0.25], ["Ac", "8h", 0.1654, 0.6654, 0], ["S", "4c", 0, 0, 0], ["S", "16l", 0.1404, 0.6404, 0.3537]], "relaxed_in": "r²SCAN", "before_relaxation": {"source": "a calculated one from the Alexandria database", "space_group": "I4/mcm", "cell": {"a": 8.212, "c": 13.181}, "sites": [["Ba", "4a", 0, 0, 0.25], ["Be", "4b", 0, 0.5, 0.25], ["Ac", "8h", 0.1655, 0.6655, 0], ["S", "4c", 0, 0, 0], ["S", "16l", 0.1401, 0.6401, 0.3542]]}}, "notes_on_the_results": {"notes": ["Through its 10 S, Ba shares faces with 8 Ac, edges with 4 Ba and 4 Be, and corners with 2 Ba and 8 Ac. Through its 4 S, Be shares edges with 4 Ba and 4 Ac, and corners with 4 Ac. Through its 8 S, Ac shares faces with 4 Ba and 5 Ac, edges with 2 Be, and corners with 4 Ba, 2 Be and 2 Ac.", "The relaxed crystal is itself among the listed phases, one from Alexandria.", "No moments survive from a start with parallel spins.", "The band gap is indirect, from Γ to the zone-boundary point k = (0, 0, 1). The least direct gap lies at the zone-boundary point k = (0, 0, 1). Here k is in the reciprocal axes of the conventional cell."]}, "run_times": {"relaxation_and_ground_state": ["The learned potential PET-MAD, first guess at the structure, which DFT may not use (18 atoms): 10 s on 4 vCPUs (Intel Xeon).", "r²SCAN single point, 3 runs (18 atoms): from 6 s (16 k-points) to 20 s (3×3×3 k-mesh, spin-polarised) on 4 vCPUs (AMD EPYC), summing to 39 s.", "r²SCAN relaxation (18 atoms, 3×3×3 k-mesh, 6 steps): 32 s on 4 vCPUs (AMD EPYC).", "r²SCAN single point with band energies (18 atoms, 3×3×3 k-mesh, bands at 37 k-points): 8 s on 16 vCPUs (AMD EPYC).", "r²SCAN single point with band energies (18 atoms, 3×3×3 k-mesh, bands at 14 k-points): 12 s on 4 vCPUs (AMD EPYC).", "r²SCAN+SOC single point with band energies (18 atoms, 16 k-points, bands at 6 k-points): 60 s on 16 vCPUs (Intel Xeon).", "Together these used 24 vCPU-minutes."]}}